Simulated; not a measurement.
{"formula": "Nb3Al", "space_group": "Pm-3n", "property": "relaxed structure and ground state", "method": {"name": "PBEsol", "program": "VASP 6.6.1", "in_general": "The crystal is relaxed with density functional theory in VASP, a plane-wave PAW code, using PBEsol, a GGA functional, with spin. DFT starts from a learned potential's guess (PET-MAD or PET-OMat) where that lies near the starting structure, and from the starting structure too where the guess goes far. A few collinear magnetic orders are tried wherever a moment survives, and the relaxation keeps the starting symmetry unless such an order lowers it. All this is at 0 K, for perfectly ordered crystals, without zero-point energy, spin–orbit coupling, a Hubbard U or long-range dispersion forces. VASP gives the energies, forces and stresses, and our own optimiser moves the atoms and the cell, with the stress corrected for the finite cutoff."}, "structure": {"cell": {"a": 5.142}, "sites": [["Nb", "6c", 0.25, 0, 0.5], ["Al", "2a", 0, 0, 0]], "relaxed_in": "PBEsol", "starting_structure": "a calculated one from the Materials Project", "before_relaxation": {"space_group": "Pm-3n", "cell": {"a": 5.207}, "sites": [["Nb", "6c", 0.25, 0, 0.5], ["Al", "2a", 0, 0, 0]]}}, "values": {"volume_Å3_per_atom": 17.0, "density_g_per_cm3": 7.47, "formation_energy_eV_per_atom": -0.181, "band_gap_eV": 0.0, "magnetic_order": "none"}, "notes_on_the_results": {"notes": ["Relaxed Nb₃Al: space group Pm-3n, 8 atoms in the primitive cell, 17.00 Å³ per atom, 7.47 g/cm³", "Neighbours: Nb has 10 Nb (2 at 2.57 and 8 at 3.15 Å) and 4 Al at 2.87 Å. Al has 12 Nb at 2.87 Å [icosahedron].", "Formation energy: −0.181 eV per atom, from bcc Nb (space group Im-3m) and fcc Al (space group Fm-3m).", "Magnetism: no moments. No lower state came from starting with parallel or opposed spins.", "Band gap (PBEsol): none, so it is a metal. The density of states at the Fermi level, averaged over about 0.1 eV, is 1.62 per eV per atom."]}, "run_times": {"this_calculation": ["VASP, PBEsol single point, 6 runs (8 atoms): from 26 s (32 k-points, spin-polarised, light settings) to 49 s (256 k-points, spin-polarised, light settings) on 16 vCPUs, summing to 3.8 min.", "VASP, PBEsol single point, 3 runs (16 atoms, 128 k-points, spin-polarised, light settings): 2.2 to 2.7 min each on 32 vCPUs (AMD EPYC), summing to 7.4 min.", "The learned potential PET-OMat, finite-difference Hessian to precondition DFT's relaxation (8 atoms): 11 s on 4 vCPUs (AMD EPYC).", "VASP, PBEsol relaxation (8 atoms, 128 k-points, 3 steps): 58 s on 16 vCPUs (AMD EPYC).", "VASP, PBEsol single point with band energies (8 atoms, 500 k-points, bands at 44 k-points): 41 s on 16 vCPUs (AMD EPYC).", "Together these used 5.4 vCPU-hours."]}}